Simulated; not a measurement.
{"formula": "Nb6MoSn", "space_group": "Pm-3", "property": "Mössbauer parameters", "of": {"nucleus": "119Sn"}, "method": {"name": "r²SCAN", "program": "dft", "known_error": "In our tests its isomer shifts missed 27 measured ones by 0.12 mm/s on average, and its splittings were typically a quarter off, and too large for tin(II)."}, "notes": ["The parameters are for atoms at rest. Velocities are for the γ ray of 23.87 keV.", "The isomer shift is against CaSnO₃ or SnO₂, from the density at the nucleus by a straight line that is fitted to the measured shifts of 27 sites. How well it ranks similar crystals hasn't been tested.", "The values leave out spin–orbit coupling."], "values": {"sites": {"Sn": {"isomer_shift_mm_per_s": 1.46, "quadrupole_splitting_mm_per_s": 0}}}, "structure": {"cell": {"a": 5.252}, "sites": [["Nb", "6f", 0.2402, 0, 0.5], ["Mo", "1a", 0, 0, 0], ["Sn", "1b", 0.5, 0.5, 0.5]], "relaxed_in": "r²SCAN", "starting_structure": "a calculated one from the Alexandria database"}, "ground_state": {"method": "r²SCAN", "program": "dft", "energy_above_hull_meV_per_atom": 23, "magnetic_order": "none"}, "notes_on_the_results": {"notes": ["By Löwdin's projections, Sn's valence shell holds 1.19 s and 3.02 p electrons. These counts move charge from anions to cations, so they compare only between sites with like neighbours, and to about 0.03 electron. In a few test crystals an s electron was worth about +3.6 mm/s of shift, and a p electron −0.4."]}, "run_times": {"this_property": ["r²SCAN single point with electric field gradients (8 atoms, 2,662 k-points): 8 s on 16 vCPUs (AMD EPYC).", "r²SCAN single point with electric field gradients (8 atoms, 1,372 k-points): 17 s on 4 vCPUs (AMD EPYC).", "r²SCAN single point (8 atoms, 686 k-points): 11 s on 4 vCPUs (AMD EPYC).", "Together these used 4.0 vCPU-minutes."]}}